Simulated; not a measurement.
{"formula": "SrRhIrP2", "space_group": "P3_221", "property": "orbital make-up of the electronic states", "method": {"name": "r²SCAN, with Löwdin's projections of the states", "program": "our DFT code", "known_error": "In our tests on 61 crystals, our DFT code and VASP agreed within 0.05 eV on a centre and 1 point on a share nine times in ten, but another choice of orbitals often changes a share by 10 to 60% of itself, and typically moves a centre by 0.1 eV, or by 0.3 for an early metal's d and 0.7 for a metal's p."}, "notes": ["Our DFT code projects the states on free atoms' orbitals, made orthogonal by Löwdin's method, and our own script averages over energy, so counts and shares are approximate.", "A shell's centre is the mean energy of the middle 80% of its filled states, over all its element's atoms, and its marks are the means around their 10% and 90% points. Its count includes its share of the bonds, so a formally empty shell has one too.", "Energies are from the valence-band top, and states are counted down to −12 eV, or −17 for P 3p. A shell may have gaps between its marks, so its centre is a mean and needn't be a level. Weight in a distant band can pull a mark far out, and the centre too.", "The shares of the highest filled and the lowest empty state are means over any states that are degenerate with them. Those within 0.3 eV can differ, since a flatter band nearby can outweigh that state.", "The rest of the states lies in shells that aren't named, such as most elements' outer s, or in no orbital, as between the atoms. Most metals' empty p shells aren't projected on, so their neighbours' counts and shares take in part of that weight.", "The empty d shell of Sr is projected on for the shares, and not for the counts.", "The d shell of Sr is wide enough to take in part of the neighbours' states, so its weight in the filled states can be too high.", "These states are calculated without spin–orbit coupling, which would split Ir 5d."], "caution": "The crystal's structure or ground state is in some doubt; see the notes after the results.", "structure": {"cell": {"a": 6.729, "c": 7.075}, "sites": [["Sr", "3a", 0.4013, 0, "2/3"], ["Rh", "3a", 0.8716, 0, "2/3"], ["Ir", "3b", 0.4855, 0, "1/6"], ["P", "6c", 0.1216, 0.7831, 0.0404]], "relaxed_in": "r²SCAN", "starting_structure": "a calculated one, made by putting other elements into a structure from the Materials Project or the Crystallography Open Database and relaxing it with the learned potential PET-OMat"}, "values": {"filled_shells": {"Rh 4d": {"electrons_per_atom": 8.3, "centre_eV": -3.22, "lower_mark_eV": -5.8, "upper_mark_eV": -1.5}, "Ir 5d": {"electrons_per_atom": 8.1, "centre_eV": -3.62, "lower_mark_eV": -6.2, "upper_mark_eV": -1.4}, "P 3p": {"electrons_per_atom": 3.7, "centre_eV": -4.54, "lower_mark_eV": -6.7, "upper_mark_eV": -1.1}}, "shares_within_0.3_eV_of_the_valence_band_top_percent": {"P 3p": 31, "Ir 5d": 24, "Rh 4d": 18, "Sr 4d": 17, "the rest": 11}, "shares_within_0.3_eV_of_the_conduction_band_bottom_percent": {"P 3p": 33, "Rh 4d": 23, "Ir 5d": 23, "Sr 4d": 9, "the rest": 11}, "shares_of_the_highest_filled_state_percent": {"P 3p": 29, "Rh 4d": 22, "Ir 5d": 22, "Sr 4d": 18, "the rest": 8}, "shares_of_the_lowest_empty_state_percent": {"Rh 4d": 40, "Ir 5d": 26, "Sr 4d": 10, "P 3p": 10, "the rest": 14}}, "ground_state": {"method": "r²SCAN", "program": "our DFT code", "energy_above_hull_meV_per_atom": 0, "magnetic_order": "none"}, "notes_on_the_results": {"notes": ["The remaining notes are on the crystal's structure and ground state.", "In r²SCAN, a gap as narrow as this crystal's is often half the real one, or less."]}, "run_times": {"this_property": ["Our DFT code, r²SCAN single point with density of states, 2 runs (15 atoms, 100 k-points, 800-point k-mesh for the density of states): 35 to 38 s each on 16 vCPUs (AMD EPYC).", "Of these, the runs added for the analysis of the shells (methods run: r²SCAN) used 10 vCPU-minutes.", "Of these, the runs added for the analysis of the band edges (methods run: r²SCAN) used 9.3 vCPU-minutes.", "A calculation may also rest on runs that weren't added for it."]}}